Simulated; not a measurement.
{"formula": "Si", "space_group": "Fd-3m", "property": "point defect", "of": {"defect": "interstitial Si"}, "method": {"name": "r²SCAN supercell at one k-point, searched from several starting structures in PBEsol, corrected for its size, and set against HSE06's band edges, with the energies from a larger supercell of 256 atoms", "program": "VASP 6.6.1, with our DFT code for the band edges and the permittivity, and pydefect 0.10.1 for the correction", "known_error": "This sort of defect wasn't checked systematically, but donors' levels deeper than 0.1 eV were 0.4 eV from measured ones on average, and anion vacancies' 0.6 eV; formation energies were 0.5 eV off for Schottky and Frenkel pairs, nearly all in halides, and a like calculation of neutral oxygen vacancies was 0.8 eV off; those tests had no larger supercell. None of our checks against measurement used the larger supercell that is used here, or its k-point."}, "values": {"host_band_gap_eV": 1.15, "stable_charges": null, "transition_levels": [{"charges": "+2/0", "above_valence_band_eV": null, "below_conduction_band_eV": null}, {"charges": "0/-1", "above_valence_band_eV": 1.04, "below_conduction_band_eV": 0.11}], "formation_energy_with_fermi_level_at_valence_band_top_eV": {"+2": 2.71, "+1": 3.47, "0": 4.16, "-1": 5.2, "-2": 6.53}, "formation_energy_with_fermi_level_in_mid_gap_eV": 3.85, "growth_for_these_energies": {"favours_the_defect": "most", "chemical_potentials_from_elements_at_0_K_eV": {"Si": 0.0}}, "unpaired_electrons": {"+2": 0, "0": 0, "-1": 1}}, "structure": {"origin_choice": 2, "cell": {"a": 5.444}, "sites": [["Si", "8a", 0.125, 0.125, 0.125]], "relaxed_in": "r²SCAN", "starting_structure": "a measured one from the Crystallography Open Database"}, "ground_state": {"method": "r²SCAN", "program": "our DFT code", "energy_above_hull_meV_per_atom": 0, "magnetic_order": "none"}, "notes_on_the_results": {"notes": ["Charges from +4 to −2 were calculated, in a supercell of 54 atoms whose images lie 11.5 Å apart. There, at one mean-value k-point, away from Γ, VASP relaxed 27 defect structures with PBEsol, and then, with r²SCAN, the best at each charge that the defect held. A relaxation stops, often at its first step in the second functional, once it is predicted to gain under 4 meV more in the first or 8 meV in the second, and that gain is counted. One that runs out of steps may have up to 50 meV left. The size correction (after Kumagai and Oba) uses a static permittivity of 11.7.", "Aligned by the mean electrostatic potential, HSE06's valence-band top lies 0.27 eV below r²SCAN's, and its conduction-band bottom 0.09 eV above r²SCAN's, whose gap is 0.79 eV with the supercell's settings. Unless it is said below, a deep level stays put while those edges move, so its depth changes by that edge's shift.", "With r²SCAN, VASP also relaxed the states that come within 1 eV of being stable in a larger supercell, of 256 atoms whose images lie 18.9 Å apart, and corrected them likewise. That changed their energies by −0.01 eV at +2, 0.00 eV at +1, +0.16 eV at 0, −0.02 eV at −1 and −0.41 eV at −2. That cell is body-centred cubic, and its one k-point, the zone's corner P, at (¼, ¼, ¼), keeps the whole symmetry of a tetrahedral site. The first cell's k-point doesn't, and so it splits degenerate levels, and can lower a defect's energy and distort it falsely. So a distortion that is described here may be partly or wholly false. The results include those changes, while the structures and the energy of any state that wasn't run there are the first cell's. Counting from the valence-band top, the first cell alone gave (+2/0) at 0.64 eV. Not all of that is settled.", "The structure changes from the first supercell to the larger, by about 0.3 Å at a charge of +1. So the energy at such a charge is that of the new form, while any structure that is described for it is the first cell's, which a larger crystal may not have.", "At a charge of +1 a carrier is taken to move with its band edge, by its orbital in the first supercell, though by the larger one's it wouldn't, so that energy may be too high. That leaves the list of stable charges and the level (+2/0) unsettled.", "At a charge of +2, it has 10 Si at 2.43 to 2.80 Å. At a charge of 0, it has 5 Si at 2.31 to 2.77 Å, and one Si atom has moved 1.4 Å away from it. At a charge of −1, with one unpaired electron and 43% of the atoms' spin on two Si, it has 5 Si at 2.26 to 2.70 Å, and one Si atom has moved 1.4 Å away from it.", "No figures are given for its capture of a hole at a charge of 0, since the atoms' relaxation between the two charges was calculated only in the first supercell, whose k-point can distort them falsely.", "This method gives each carrier all of its band edge's move from r²SCAN to HSE06, or none of it, though a carrier may really take a part. Carriers in a wide orbital are given all of it, which raises the calculated state by 0.1 eV at a charge of +1, and may be too much. That leaves the same results unsettled.", "These numbers aren't settled, and are only for information. The charges that came out stable are +2, 0 and −1. Counted from the valence-band top, the runs put the level (+2/0) at 0.73 eV.", "At a charge of −2, where it isn't stable, the last carriers may be the band's own, which only so small a cell holds near the defect. The level (0/−1) lies so near the conduction-band bottom that the charge −1 may not be stable. Each charge's spin was chosen in PBEsol, at a k-point that splits degenerate levels, so a higher one may be the true one. Only the nearest neighbours are listed, so longer bonds may be left out.", "The remaining notes are on the crystal's structure and ground state.", "At its size, the gap in r²SCAN is typically 20 to 40% too narrow, by our tests, and can be under half the real one."]}, "run_times": {"this_property": ["Our DFT code, r²SCAN single point (2 atoms, 6×6×6 k-mesh): 5 s on 4 vCPUs (Intel Xeon).", "Our DFT code, HSE06 single point with band energies (2 atoms, 7×7×7 k-mesh, bands at 3 k-points): 4 s on 16 vCPUs (Intel Xeon).", "Our DFT code, r²SCAN single point with band energies (2 atoms, 432 k-points, bands at 4 k-points): 5 s on 4 vCPUs (Intel Xeon).", "Our DFT code, r²SCAN DFPT Γ-point phonons, permittivity and Born charges with their ground state (2 atoms, 7×7×7 k-mesh, 12×12×12 k-mesh for the density and further k-points of its own for the field's response): 14 s on 4 vCPUs (Intel Xeon).", "pydefect, finite-size charge corrections, 31 runs: 2 to 5 s each on 4 vCPUs (AMD EPYC), summing to 72 s.", "Its runs, timed or not, include those on the perfect crystal, and any on an element, but not those behind its hull of competing phases."]}}